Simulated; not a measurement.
{"material": "amorphous SiO₂/largely crystalline HfO₂ with an oxide layer of Mg", "family": "dipole layers between amorphous silica and largely crystalline hafnia", "design": {"dopant": "Mg", "codopant": null, "share": 50}, "added_cations_1e14_per_cm2": {"Mg": 7.26}, "method": "Learned potentials made this structure. NEP89 quenched the two films, and PET-MAD relaxed them, and then, with every mass set to 25 u, melted the middle of the stack at 5000 K, held it at 3200 K for 4.5 ps, cooled it to 1400 K in 9 ps and then to 100 K, and relaxed it. r²SCAN at 500 eV (PAW, Γ point, dipole correction) then relaxed it for up to 12 steps, towards 0.12 eV/Å. Atoms tagged 0 stayed where the potentials put them, and those tagged 2 moved as one body. A threshold shift is the vacuum step of a blank, which is the same stack with a layer of HfO₂, less this stack's.", "check_against_measurements": "This method missed its check: for six elements, differences between mean shifts were 0.32 V off, where 0.25 was allowed and predicting no change gives 0.44. That supports a large change's direction, and not its size. The other quantities are unchecked.", "limits": "There is no silicon channel, gate metal or fixed charge, and the layer was put at the interface by hand. The potentials have no explicit long-range electrostatics. PET-MAD's energies favour large dipoles more than r²SCAN's do, so it probably exaggerates differences between layers. The slab's free faces can set its gap.", "note": "This is one small glass. Its step scatters by about 0.8 V from glass to glass, so only the mean of many is a prediction. A state's shares are as the DFT code divides it among the atoms, and another division would give other shares.", "caution": "Some of these results are doubtful; see the notes after them.", "zero_of_the_shifts": "The blank only adds HfO₂ to HfO₂, which should shift nothing, yet its vacuum step lies 0.26 ± 0.05 V from that of the stack with no layer, for an unknown cause. So the zero of these shifts is unsure by about that much, and those from the blank were mostly more negative than the measured ones.", "threshold_shift_of_all_cells_V": {"mean": -0.404, "standard_error": 0.085, "cells": 128, "mean_from_the_stack_with_no_layer": -0.139}, "r2SCAN": {"vacuum_step_hafnia_less_silica_eV": -1.593, "slab_gap_eV": 3.932, "highest_filled_state_shares": {"O": 0.94, "Si": 0.03, "Hf": 0.01, "Mg": 0.02}, "lowest_empty_state_shares": {"O": 0.4, "Si": 0.0, "Hf": 0.59, "Mg": 0.01}, "threshold_shift_V": 1.046, "largest_force_left_eV_per_angstrom": 0.217, "dopants": {"Mg": {"effective_coordination_number": 3.76, "oxygen_bond_angstrom": 1.987, "share_of_its_oxygens_on_Si": 0.74, "share_of_its_oxygens_on_Hf": 0.56}}, "Si_O_Si_bridges": 39, "oxygens_on_one_Si": 18, "O_O_bonds": 0}, "structure_from_the_learned_potentials": {"cell_angstrom": [10.5, 10.5, 28.0], "elements": "O O Si Si O O O O O Si O O O Si Si Si O O Si O Si O O Si O Si O Si O O O O O O O Si Si O Si O Si Si Si O O O Si Si O Si O O O O Si O O Si O O O O O O Si O O O O O Si O Hf O O O O Hf Hf Hf O O O O O Hf O Hf O Hf O O O O Hf Hf O O Hf O O O Hf Hf Hf O O O O Hf O O Hf O O Hf Hf O O O O O O O O Hf O Hf O O O O Hf O O O Hf Hf O Hf O O Hf O O O O O Mg O Mg Mg O Mg Mg O Mg Mg Mg O", "tags": "0101110001010011111010110011101101100000001000010100000110111011010100112212122211112121211122221212111212221122211211221221111211121221222112121111111111111111", "positions_angstrom": [[4.548, 9.423, 6.276], [9.847, 3.563, 9.293], [1.286, 8.733, 8.886], [0.43, 2.42, 9.803], [2.406, 3.367, 12.745], [3.196, 0.593, 10.309], [8.358, 1.677, 8.447], [8.595, 7.397, 7.74], [8.01, 4.345, 7.552], [4.638, 5.896, 10.215], [7.079, 8.586, 5.787], [10.296, 1.619, 10.994], [4.397, 6.359, 8.663], [4.321, 5.8, 7.167], [5.134, 8.294, 12.16], [2.626, 10.047, 11.406], [8.857, 8.68, 10.027], [5.428, 7.994, 13.688], [9.199, 5.939, 11.633], [0.946, 1.65, 8.429], [9.33, 7.365, 9.171], [2.76, 8.645, 8.198], [5.875, 1.257, 9.668], [0.97, 10.272, 14.105], [8.089, 6.135, 5.561], [7.242, 4.876, 6.207], [6.525, 8.663, 11.369], [4.282, 1.659, 9.753], [3.938, 9.424, 12.089], [6.336, 0.711, 5.305], [4.442, 7.227, 11.115], [3.203, 5.152, 10.691], [6.229, 2.314, 7.344], [0.795, 6.05, 14.442], [2.064, 0.11, 15.244], [0.662, 1.818, 6.818], [0.393, 9.435, 6.211], [3.767, 2.085, 8.278], [6.037, 2.273, 5.746], [2.039, 2.406, 6.242], [8.977, 3.139, 8.016], [6.831, 1.205, 8.345], [6.631, 2.032, 14.065], [0.237, 0.528, 5.912], [6.647, 10.227, 7.724], [4.456, 2.57, 5.606], [3.451, 2.866, 6.861], [8.14, 8.69, 11.514], [1.895, 8.942, 5.769], [2.897, 3.621, 11.239], [9.952, 2.892, 6.733], [6.951, 3.549, 5.235], [3.434, 4.455, 7.143], [9.718, 8.455, 5.618], [8.378, 7.651, 6.153], [4.281, 2.82, 10.893], [1.763, 3.213, 10.202], [3.227, 8.516, 6.624], [8.556, 9.926, 12.419], [0.277, 5.614, 11.815], [0.288, 8.801, 14.213], [3.613, 6.975, 6.296], [2.975, 6.207, 13.121], [5.909, 5.024, 10.459], [6.135, 9.835, 6.226], [8.872, 6.084, 10.034], [0.512, 7.299, 9.062], [8.269, 4.86, 12.391], [0.296, 9.447, 7.824], [5.799, 5.492, 6.601], [2.436, 5.918, 14.56], [1.67, 9.028, 10.484], [1.511, 0.174, 21.235], [5.346, 8.928, 20.756], [6.592, 7.226, 19.042], [0.143, 0.178, 22.708], [1.21, 7.182, 19.206], [9.348, 1.924, 22.336], [1.511, 7.174, 21.234], [9.348, 8.922, 22.338], [2.545, 4.378, 15.171], [7.307, 3.244, 14.986], [2.958, 2.223, 16.617], [5.061, 1.99, 14.182], [5.391, 7.177, 22.714], [7.544, 7.23, 17.055], [8.203, 0.174, 22.764], [5.25, 5.514, 18.585], [2.623, 1.924, 20.952], [10.338, 7.374, 15.634], [6.096, 3.662, 19.041], [7.966, 1.962, 17.443], [0.144, 7.177, 22.709], [8.203, 3.675, 22.763], [4.096, 8.923, 22.339], [6.76, 7.174, 21.24], [8.735, 6.066, 15.795], [0.096, 5.43, 20.751], [2.666, 0.282, 17.183], [7.871, 1.924, 20.952], [4.092, 7.278, 18.897], [0.94, 8.473, 16.987], [9.05, 2.127, 15.544], [1.511, 3.674, 21.235], [5.225, 9.016, 18.534], [8.202, 7.173, 22.765], [5.392, 0.176, 22.713], [7.872, 5.425, 20.951], [3.357, 5.072, 17.871], [1.936, 3.821, 17.124], [7.874, 8.924, 20.952], [5.392, 3.676, 22.714], [4.095, 5.424, 22.34], [0.134, 2.416, 16.918], [1.086, 3.69, 19.028], [4.096, 1.923, 22.341], [6.19, 1.755, 18.389], [9.433, 0.184, 18.704], [0.097, 8.928, 20.752], [5.345, 5.429, 20.757], [9.218, 7.288, 18.348], [0.143, 3.676, 22.707], [2.951, 3.675, 22.763], [7.564, 0.823, 14.728], [4.585, 0.598, 17.919], [9.762, 2.194, 18.706], [3.094, 6.924, 15.656], [6.76, 0.173, 21.241], [6.663, 0.016, 19.185], [6.118, 5.822, 16.866], [9.832, 3.483, 14.369], [2.951, 0.174, 22.763], [2.535, 7.115, 17.648], [0.096, 1.929, 20.75], [2.624, 8.924, 20.948], [1.575, 10.477, 18.869], [9.347, 5.424, 22.337], [6.76, 3.675, 21.24], [5.345, 1.93, 20.756], [10.187, 5.522, 18.762], [0.838, 5.696, 17.082], [2.95, 7.174, 22.762], [10.422, 9.049, 18.672], [2.623, 5.424, 20.95], [8.756, 7.379, 12.296], [7.228, 2.212, 12.535], [8.957, 4.025, 18.839], [10.13, 0.754, 14.289], [6.835, 3.819, 11.532], [1.676, 0.028, 12.636], [8.317, 4.787, 14.389], [3.329, 2.661, 14.482], [8.713, 8.589, 15.946], [2.01, 6.571, 11.524], [9.005, 1.279, 12.3], [6.095, 8.619, 16.788], [8.657, 9.701, 14.359], [0.699, 4.313, 13.297], [4.69, 8.127, 15.428], [3.562, 8.948, 17.163]]}, "structure_after_r2SCAN": {"cell_angstrom": [10.5, 10.5, 28.0], "elements": "O O Si Si O O O O O Si O O O Si Si Si O O Si O Si O O Si O Si O Si O O O O O O O Si Si O Si O Si Si Si O O O Si Si O Si O O O O Si O O Si O O O O O O Si O O O O O Si O Hf O O O O Hf Hf Hf O O O O O Hf O Hf O Hf O O O O Hf Hf O O Hf O O O Hf Hf Hf O O O O Hf O O Hf O O Hf Hf O O O O O O O O Hf O Hf O O O O Hf O O O Hf Hf O Hf O O Hf O O O O O Mg O Mg Mg O Mg Mg O Mg Mg Mg O", "tags": "0101110001010011111010110011101101100000001000010100000110111011010100112212122211112121211122221212111212221122211211221221111211121221222112121111111111111111", "positions_angstrom": [[4.548, 9.423, 6.276], [9.824, 3.576, 9.304], [1.286, 8.733, 8.886], [0.47, 2.473, 9.774], [2.422, 3.529, 12.715], [3.342, 0.433, 10.145], [8.358, 1.677, 8.447], [8.595, 7.397, 7.74], [8.01, 4.345, 7.552], [4.815, 5.774, 10.133], [7.079, 8.586, 5.787], [10.415, 1.609, 10.947], [4.397, 6.359, 8.663], [4.321, 5.8, 7.167], [5.411, 8.273, 12.077], [2.801, 9.977, 11.311], [8.987, 8.806, 9.988], [5.785, 8.033, 13.598], [9.276, 6.132, 11.646], [0.946, 1.65, 8.429], [9.336, 7.438, 9.16], [2.76, 8.645, 8.198], [5.911, 1.287, 9.676], [1.218, 10.772, 13.921], [8.089, 6.135, 5.561], [7.242, 4.876, 6.207], [6.704, 8.942, 11.312], [4.318, 1.646, 9.729], [4.053, 9.204, 11.934], [6.336, 0.711, 5.305], [5.118, 7.013, 11.097], [3.332, 5.202, 10.693], [6.229, 2.314, 7.344], [1.049, 6.572, 14.279], [2.313, 0.828, 14.994], [0.662, 1.818, 6.818], [0.393, 9.435, 6.211], [3.767, 2.085, 8.278], [6.037, 2.273, 5.746], [2.039, 2.406, 6.242], [8.977, 3.139, 8.016], [6.831, 1.205, 8.345], [6.819, 2.364, 14.022], [0.237, 0.528, 5.912], [6.647, 10.227, 7.724], [4.456, 2.57, 5.606], [3.451, 2.866, 6.861], [8.307, 8.902, 11.495], [1.895, 8.942, 5.769], [2.902, 3.681, 11.193], [9.952, 2.892, 6.733], [6.951, 3.549, 5.235], [3.434, 4.455, 7.143], [9.718, 8.455, 5.618], [8.378, 7.651, 6.153], [4.181, 2.729, 10.918], [1.748, 3.37, 10.14], [3.227, 8.516, 6.624], [8.736, 10.132, 12.402], [0.339, 5.751, 11.783], [0.547, 9.316, 14.169], [3.613, 6.975, 6.296], [3.125, 6.576, 12.86], [5.952, 4.693, 10.105], [6.135, 9.835, 6.226], [8.851, 6.198, 10.067], [0.512, 7.299, 9.062], [8.283, 5.13, 12.406], [0.296, 9.447, 7.824], [5.799, 5.492, 6.601], [2.687, 6.38, 14.345], [1.736, 8.947, 10.496], [1.924, 0.757, 21.018], [5.759, 9.511, 20.539], [6.978, 7.747, 18.859], [0.555, 0.761, 22.491], [1.602, 7.75, 18.998], [9.761, 2.507, 22.119], [1.923, 7.757, 21.017], [9.761, 9.505, 22.121], [2.723, 4.818, 14.953], [7.463, 3.617, 14.912], [3.294, 2.724, 16.526], [5.252, 2.277, 14.175], [5.804, 7.76, 22.497], [7.911, 7.853, 16.959], [8.616, 0.757, 22.547], [5.575, 6.096, 18.372], [3.036, 2.507, 20.735], [10.686, 7.851, 15.546], [6.434, 4.258, 18.778], [8.296, 2.519, 17.337], [0.556, 7.76, 22.492], [8.615, 4.258, 22.546], [4.508, 9.506, 22.122], [7.172, 7.757, 21.023], [8.984, 6.656, 15.664], [0.508, 6.013, 20.534], [2.989, 0.742, 16.964], [8.284, 2.507, 20.735], [4.457, 7.842, 18.705], [1.354, 9.056, 16.798], [9.293, 2.58, 15.447], [1.923, 4.257, 21.018], [5.562, 9.618, 18.325], [8.615, 7.756, 22.548], [5.804, 0.759, 22.496], [8.284, 6.008, 20.734], [3.712, 5.601, 17.662], [2.281, 4.335, 16.936], [8.286, 9.506, 20.735], [5.804, 4.259, 22.497], [4.508, 6.007, 22.123], [0.465, 2.889, 16.758], [1.446, 4.276, 18.832], [4.508, 2.506, 22.124], [6.469, 2.323, 18.197], [9.801, 0.745, 18.565], [0.509, 9.512, 20.535], [5.758, 6.012, 20.54], [9.606, 7.825, 18.227], [0.555, 4.258, 22.49], [3.363, 4.258, 22.546], [7.827, 1.212, 14.684], [4.877, 1.108, 17.774], [10.104, 2.738, 18.541], [3.391, 7.352, 15.439], [7.173, 0.756, 21.024], [7.012, 0.608, 18.974], [6.277, 6.611, 16.582], [9.982, 4.075, 14.46], [3.364, 0.757, 22.546], [2.9, 7.664, 17.441], [0.508, 2.512, 20.533], [3.037, 9.508, 20.731], [1.954, 11.01, 18.67], [9.76, 6.007, 22.12], [7.172, 4.258, 21.023], [5.757, 2.512, 20.539], [10.56, 6.056, 18.581], [1.175, 6.263, 16.884], [3.362, 7.757, 22.545], [10.775, 9.605, 18.463], [3.036, 6.008, 20.733], [8.932, 7.601, 12.287], [7.393, 2.462, 12.477], [9.304, 4.59, 18.664], [10.366, 1.252, 14.052], [7.088, 4.0, 11.383], [1.976, 0.239, 12.472], [8.381, 5.264, 14.4], [3.443, 2.838, 14.374], [9.155, 9.197, 16.016], [2.002, 6.708, 11.308], [9.108, 1.486, 12.245], [6.509, 9.251, 16.638], [8.948, 10.125, 14.33], [0.918, 4.686, 13.376], [5.246, 8.159, 15.397], [3.941, 9.445, 16.92]]}, "notes_on_the_results": {"known_limit": "The melt's height was fixed by an assumed volume for each oxide, mostly near its crystal's, so the added thickness largely repeats that input, and says little about which volumes suit a glass. Also, the blank's own HfO₂ opens about two Si–O–Si bridges a cell, and leaves about four more oxygens on one Si, so a gain in bridges against the blank needn't mean that a layer makes any. "}, "run_times": ["melt and quench of 2 cells with the learned potential PET-MAD, 64 runs (160 atoms): 1,959 to 4,689 s each on 4 vCPUs (AMD EPYC, Intel Xeon).", "r²SCAN relaxation, 128 runs (160 atoms): 95 to 532 s each on 16 vCPUs (AMD EPYC, Intel Xeon).", "HSE06 single point, 4 runs (160 atoms): 400 to 609 s each on 16 vCPUs (AMD EPYC, Intel Xeon)."]}